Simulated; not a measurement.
{"formula": "MgNb4Rh5", "space_group": "P4/mmm", "property": "orbital make-up of the electronic states", "method": {"name": "r²SCAN, with Löwdin's projections of the states", "program": "our DFT code", "known_error": "In our tests on 61 crystals, our DFT code and VASP agreed within 0.05 eV on a centre and 1 point on a share nine times in ten, but another choice of orbitals often changes a share by 10 to 60% of itself, and typically moves a centre by 0.1 eV, or by 0.3 for an early metal's d and 0.7 for a metal's p."}, "notes": ["Our DFT code projects the states on free atoms' orbitals, made orthogonal by Löwdin's method, and our own script averages over energy, so counts and shares are approximate.", "A shell's centre is the mean energy of the middle 80% of its filled states, over all its element's atoms, and its marks are the means around their 10% and 90% points. Its count includes its share of the bonds, so a formally empty shell has one too.", "Energies are from the Fermi level, and states are counted down to −12 eV, or −17 for Nb 4d. A shell may have gaps between its marks, so its centre is a mean and needn't be a level. Weight in a distant band can pull a mark far out, and the centre too.", "Densities of states are of both spins, and are converged to about 5%, except beside narrow peaks and in dips. Those at the Fermi level are averaged over about 0.1 eV, so beside a steep edge they take in its tail.", "The rest of the states lies in shells that aren't named, such as most elements' outer s, or in no orbital, as between the atoms. Most metals' empty p shells aren't projected on, so their neighbours' counts and shares take in part of that weight."], "values": {"filled_shells": {"Nb 4d": {"electrons_per_atom": 4.1, "centre_eV": -2.54, "lower_mark_eV": -4.8, "upper_mark_eV": -0.3}, "Rh 4d": {"electrons_per_atom": 8.3, "centre_eV": -2.88, "lower_mark_eV": -4.6, "upper_mark_eV": -1.1}}, "states_at_the_fermi_level_per_eV_per_atom": 0.79, "mean_states_per_eV_per_atom_in_ranges_from_the_fermi_level": {"−1.5 to 0 eV": 0.91, "−0.3 to 0 eV": 0.83, "0 to 0.3 eV": 0.78, "0 to 1.5 eV": 0.66}, "shares_at_the_fermi_level_percent": {"Nb 4d": 56, "Rh 4d": 30, "the rest": 14}, "states_at_the_fermi_level_per_eV_per_atom_of_its_element": {"Nb 4d": 1.1, "Rh 4d": 0.48}}, "structure": {"cell": {"a": 2.892, "c": 18.527}, "sites": [["Mg", "1a", 0, 0, 0], ["Nb", "2g", 0, 0, 0.1922], ["Nb", "2g", 0, 0, 0.3976], ["Rh", "1d", 0.5, 0.5, 0.5], ["Rh", "2h", 0.5, 0.5, 0.0958], ["Rh", "2h", 0.5, 0.5, 0.2951]], "relaxed_in": "r²SCAN", "starting_structure": "a calculated one from the Alexandria database"}, "ground_state": {"method": "r²SCAN", "program": "our DFT code", "energy_above_hull_meV_per_atom": 34, "magnetic_order": "none"}, "notes_on_the_results": {"notes": ["Within 1.5 eV of the Fermi level the density of states, per eV and atom and averaged over about 0.1 eV, is highest (1.11) at the lower end of that range. Within 1.5 eV of the Fermi level it is lowest (0.53) at +1.15 eV."]}, "run_times": {"this_property": ["Our DFT code, r²SCAN single point with density of states (10 atoms, 432 k-points, 2,116-point k-mesh for the density of states): 21 s on 16 vCPUs (AMD EPYC)."]}}